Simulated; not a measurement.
{"material": "amorphous Ti₀.₈Tm₀.₂O₁.₉ on 4H-SiC", "family": "amorphous insulators on GaN and silicon carbide", "design": {"channel": "4H-SiC", "host": "Ti", "guest": "Tm", "share": 0.2, "nitrogen": 0}, "what": "one cell of amorphous Ti₀.₈Tm₀.₂O₁.₉", "formula": "Ti32Tm8O76", "method": "Quenched from the melt with the learned potential PET-MAD, which also gave the vibrations, and relaxed with its cell in r²SCAN (our DFT code). The gap with vibrations is from one snapshot, so its difference from the gap at rest is noisy. A gap is at Γ. It passes over one filled level for every 20 anions, and up to as many empty ones that are spread over fewer than ten atoms. The number of empty levels that are passed over is 0 in r²SCAN, 0 in HSE06, and in dielectric-dependent PBE0 0 at rest and 1 in the snapshot. So those four gaps may not all end on the same level. With no empty level passed over in each, and the same filled ones, the gaps would be 3.38, 4.56, 5.07 and 4.82 eV. Our DFT code is version 0.2.0, and VASP is version 6.6.1, in our patched build r10. PET-MAD gives forces in two ways, as the gradient of its energy and by a quicker direct prediction, which needn't agree with it. This cell was quenched with the gradient, and the glasses in the method's own check against measurements with the direct forces. The optical permittivity is from r²SCAN in VASP.", "check_against_measurements": {"summary": "Barriers for holes were compared with 18 photoemission values from three groups, mostly of simple oxides on GaN. A change of insulator within one group's values was 0.63 eV off, against 1.03 eV for predicting no change, but among the metal oxides alone it was hardly better than predicting no change. Barriers for electrons failed the same check (1.6 eV off, no better than no change), and oxynitrides, the interface's own dipole and the other properties are unchecked.", "properties": {"barrier for holes": {"bar": "missed, with an error in a change of 0.63 eV, where 0.5 was allowed and predicting no change gives 1.03", "least_change_taken_as_resolved": "0.65 eV"}}, "failed": {"barrier for electrons": "an error in a change of 1.63 eV, against a bar of 0.50 and 1.60 for predicting no change"}}, "known_limit": "Against 12 measured cases on GaN and SiC, ten of this method's conduction edges were within about 0.8 eV, as often high as low. MgO's was about 3 eV too low, and that of an oxide of Al and Ti 1.5 eV too high. So a change in the barrier for electrons between insulators was no better than predicting none. Where our DFT code holds a lanthanide's 4f shell in the core, it uses pslibrary's PAW files with an added f projector. That projector was set by agreement with VASP, so a repeat in VASP isn't wholly independent.", "caveats": ["The learned potential treated Tm as Lu. DFT has Tm with its 4f shell in the core, so the edges leave out any 4f levels.", "By our own rule, a cell is partly crystallised if its cations' strongest Bragg peak is over half a perfect crystal's. Glassy ones have 0.15 to 0.4 of it, and some lie between.", "The hybrid's gaps of these glasses can miss those of real films by about 2 eV either way. Silica's is 9.9 eV against a measured 8.9 (Afanas'ev and Stesmans, 2000), and MgO's barriers on GaN are 2.3 eV for holes and 0.1 for electrons, against a measured 1.2 and 2.8 (Supardan and colleagues, 2019)."], "quench_ps": 13.8, "partly_crystallised": false, "density_g_cm3": 4.441, "optical_permittivity_zz": 4.489, "gap_ev": {"r2scan": 3.375, "hse06": 4.561, "dielectric_dependent_pbe0": 5.066, "dielectric_dependent_pbe0_with_vibrations": 4.894}, "cations": {"Ti": {"anions_around": 5.25, "median_bond_angstrom": 1.914}, "Tm": {"anions_around": 7.125, "median_bond_angstrom": 2.287}}, "largest_force_left_ev_angstrom": 0.045, "structure_from_learned_potential": {"lattice_angstrom": [[11.57, 0.0, 0.0], [0.0, 11.57, 0.0], [0.0, 0.0, 11.57]], "sites_fractional": [["O", 0.1522, 0.9894, 0.2394], ["Tm", 0.4893, 0.8755, 0.4753], ["O", 0.3551, 0.9949, 0.424], ["Ti", 0.9123, 0.8039, 0.9193], ["Ti", 0.0684, 0.4037, 0.3271], ["O", 0.7549, 0.7388, 0.9859], ["O", 0.1852, 0.227, 0.657], ["Ti", 0.9317, 0.1769, 0.2533], ["Ti", 0.3635, 0.3407, 0.2401], ["O", 0.381, 0.6661, 0.0577], ["O", 0.9525, 0.9163, 0.0712], ["O", 0.5711, 0.8068, 0.1062], ["O", 0.4065, 0.9865, 0.1827], ["O", 0.3169, 0.3763, 0.0671], ["Ti", 0.4637, 0.226, 0.8468], ["O", 0.9714, 0.2779, 0.3845], ["O", 0.9884, 0.3413, 0.1791], ["Ti", 0.8346, 0.3976, 0.1797], ["O", 0.2225, 0.1093, 0.9967], ["O", 0.6034, 0.3076, 0.8448], ["O", 0.6025, 0.5726, 0.1868], ["Tm", 0.6428, 0.2043, 0.0961], ["O", 0.9552, 0.294, 0.6196], ["Ti", 0.5617, 0.954, 0.1979], ["O", 0.8061, 0.9375, 0.9144], ["O", 0.1407, 0.5381, 0.0983], ["Ti", 0.5226, 0.67, 0.6432], ["Ti", 0.6106, 0.2107, 0.5437], ["O", 0.3797, 0.3286, 0.3901], ["Ti", 0.2698, 0.0709, 0.3151], ["O", 0.2116, 0.7862, 0.8401], ["Ti", 0.1132, 0.8519, 0.7142], ["Ti", 0.2934, 0.5311, 0.0724], ["O", 0.5463, 0.5286, 0.92], ["O", 0.5063, 0.4899, 0.6509], ["Ti", 0.4513, 0.4024, 0.5197], ["O", 0.1431, 0.3096, 0.8993], ["O", 0.024, 0.6299, 0.5083], ["O", 0.4016, 0.955, 0.9374], ["O", 0.1117, 0.4148, 0.4825], ["Tm", 0.8209, 0.3539, 0.511], ["O", 0.8564, 0.7348, 0.7723], ["Tm", 0.7032, 0.562, 0.0173], ["O", 0.4685, 0.1815, 0.0022], ["Ti", 0.0598, 0.6908, 0.3717], ["O", 0.1804, 0.5041, 0.7035], ["Ti", 0.363, 0.0621, 0.0439], ["Ti", 0.0093, 0.6185, 0.1188], ["O", 0.9065, 0.0225, 0.3034], ["O", 0.0156, 0.0901, 0.523], ["O", 0.0119, 0.5503, 0.2931], ["O", 0.7165, 0.382, 0.0814], ["Ti", 0.2679, 0.6647, 0.7792], ["Ti", 0.7006, 0.0386, 0.3954], ["O", 0.0311, 0.7516, 0.2054], ["O", 0.3633, 0.5259, 0.2343], ["O", 0.6016, 0.8781, 0.8259], ["O", 0.794, 0.9417, 0.4962], ["O", 0.6162, 0.8956, 0.3358], ["Ti", 0.6047, 0.4493, 0.2979], ["O", 0.4272, 0.7035, 0.516], ["O", 0.5824, 0.0537, 0.5017], ["O", 0.7089, 0.2691, 0.6531], ["O", 0.7984, 0.2252, 0.205], ["O", 0.2097, 0.6543, 0.397], ["O", 0.7808, 0.0573, 0.7181], ["O", 0.6221, 0.0947, 0.2559], ["O", 0.8271, 0.5132, 0.6017], ["O", 0.266, 0.5427, 0.9015], ["Ti", 0.4693, 0.9727, 0.7912], ["Ti", 0.0146, 0.9201, 0.219], ["Ti", 0.5969, 0.4661, 0.797], ["O", 0.7632, 0.483, 0.8488], ["O", 0.9969, 0.1338, 0.1138], ["O", 0.5139, 0.5261, 0.4052], ["O", 0.026, 0.8516, 0.3864], ["O", 0.1883, 0.7125, 0.6405], ["O", 0.7749, 0.1663, 0.9502], ["Ti", 0.2335, 0.4088, 0.8212], ["Ti", 0.1645, 0.5602, 0.5527], ["Ti", 0.9034, 0.0645, 0.9847], ["Tm", 0.7659, 0.8781, 0.6792], ["O", 0.3113, 0.1854, 0.1984], ["O", 0.974, 0.8703, 0.6193], ["O", 0.4207, 0.7014, 0.7542], ["O", 0.5315, 0.336, 0.2161], ["O", 0.3589, 0.1175, 0.7834], ["O", 0.4265, 0.7444, 0.3012], ["O", 0.1835, 0.9857, 0.6869], ["O", 0.9934, 0.6818, 0.9784], ["O", 0.8666, 0.542, 0.1141], ["O", 0.9893, 0.1079, 0.8752], ["O", 0.6052, 0.3486, 0.4609], ["Ti", 0.8084, 0.5835, 0.7334], ["Ti", 0.9534, 0.9554, 0.4894], ["Ti", 0.7213, 0.1714, 0.7916], ["Tm", 0.1608, 0.1271, 0.8163], ["O", 0.7487, 0.1807, 0.4435], ["O", 0.4565, 0.2478, 0.5891], ["O", 0.0199, 0.8812, 0.8401], ["O", 0.4227, 0.9454, 0.6478], ["O", 0.6138, 0.7962, 0.5997], ["O", 0.1937, 0.3606, 0.2549], ["O", 0.2074, 0.158, 0.4251], ["Ti", 0.485, 0.6863, 0.1671], ["Ti", 0.6663, 0.8708, 0.9702], ["O", 0.6557, 0.617, 0.7263], ["O", 0.3204, 0.5077, 0.5116], ["Ti", 0.0718, 0.2422, 0.5426], ["Tm", 0.315, 0.0993, 0.5845], ["Ti", 0.3713, 0.6155, 0.3885], ["Tm", 0.154, 0.2655, 0.0843], ["O", 0.7651, 0.433, 0.3209], ["O", 0.6412, 0.0046, 0.0622], ["O", 0.3772, 0.3518, 0.8064], ["O", 0.5716, 0.104, 0.7879]]}, "structure_after_r2scan": {"lattice_angstrom": [[11.916, -0.161, -0.223], [-0.161, 11.321, -0.07], [-0.223, -0.07, 11.37]], "sites_fractional": [["O", 0.1511, 0.9854, 0.2463], ["Tm", 0.4843, 0.8772, 0.4684], ["O", 0.3558, 0.0068, 0.4261], ["Ti", 0.9254, 0.8218, 0.9092], ["Ti", 0.0726, 0.4001, 0.3204], ["O", 0.7645, 0.7464, 0.9839], ["O", 0.1865, 0.2355, 0.673], ["Ti", 0.9275, 0.1767, 0.2608], ["Ti", 0.3633, 0.3381, 0.235], ["O", 0.3761, 0.6594, 0.0529], ["O", 0.9431, 0.9153, 0.061], ["O", 0.5763, 0.8033, 0.0969], ["O", 0.4224, 0.9783, 0.179], ["O", 0.3117, 0.3652, 0.0676], ["Ti", 0.4577, 0.2251, 0.856], ["O", 0.9699, 0.2792, 0.3905], ["O", 0.9828, 0.337, 0.1795], ["Ti", 0.8354, 0.4028, 0.1882], ["O", 0.216, 0.087, 0.9997], ["O", 0.5955, 0.3133, 0.8647], ["O", 0.5985, 0.5757, 0.1886], ["Tm", 0.6392, 0.2085, 0.1006], ["O", 0.9624, 0.3041, 0.6254], ["Ti", 0.5724, 0.9528, 0.1973], ["O", 0.8079, 0.9472, 0.8957], ["O", 0.1376, 0.5345, 0.0819], ["Ti", 0.5159, 0.6744, 0.6463], ["Ti", 0.614, 0.2155, 0.5522], ["O", 0.3785, 0.3157, 0.3898], ["Ti", 0.2616, 0.0795, 0.3255], ["O", 0.2007, 0.7632, 0.8441], ["Ti", 0.1247, 0.8412, 0.7086], ["Ti", 0.2856, 0.5227, 0.0545], ["O", 0.5526, 0.5413, 0.9163], ["O", 0.5039, 0.4919, 0.6517], ["Ti", 0.4542, 0.4002, 0.5138], ["O", 0.1498, 0.292, 0.8969], ["O", 0.0373, 0.6257, 0.4967], ["O", 0.3979, 0.9406, 0.9378], ["O", 0.1193, 0.4086, 0.4792], ["Tm", 0.8257, 0.3615, 0.5185], ["O", 0.854, 0.7578, 0.7631], ["Tm", 0.7046, 0.572, 0.0253], ["O", 0.4643, 0.1724, 0.0121], ["Ti", 0.0673, 0.6915, 0.3602], ["O", 0.1834, 0.5014, 0.6941], ["Ti", 0.3599, 0.0488, 0.045], ["Ti", 0.0133, 0.62, 0.1008], ["O", 0.9054, 0.0206, 0.3099], ["O", 0.0118, 0.0885, 0.5381], ["O", 0.0209, 0.5485, 0.2803], ["O", 0.7102, 0.3903, 0.0965], ["Ti", 0.2706, 0.6503, 0.7789], ["Ti", 0.702, 0.0378, 0.4067], ["O", 0.0445, 0.755, 0.1881], ["O", 0.358, 0.5183, 0.2343], ["O", 0.6, 0.8814, 0.8286], ["O", 0.798, 0.941, 0.5082], ["O", 0.6213, 0.8927, 0.3386], ["Ti", 0.6072, 0.4498, 0.2994], ["O", 0.424, 0.7031, 0.5151], ["O", 0.5885, 0.0513, 0.5082], ["O", 0.7012, 0.2999, 0.6668], ["O", 0.7978, 0.225, 0.2071], ["O", 0.2159, 0.6601, 0.3853], ["O", 0.7584, 0.0826, 0.7109], ["O", 0.6258, 0.0977, 0.2637], ["O", 0.8365, 0.5258, 0.6109], ["O", 0.2673, 0.5199, 0.89], ["Ti", 0.4653, 0.9704, 0.7946], ["Ti", 0.0122, 0.926, 0.2154], ["Ti", 0.6014, 0.4697, 0.7968], ["O", 0.7599, 0.4932, 0.8554], ["O", 0.9985, 0.119, 0.1298], ["O", 0.514, 0.524, 0.4023], ["O", 0.0103, 0.8467, 0.3726], ["O", 0.2045, 0.7104, 0.6328], ["O", 0.7706, 0.1791, 0.9561], ["Ti", 0.2264, 0.3745, 0.7922], ["Ti", 0.1754, 0.5608, 0.5432], ["Ti", 0.8917, 0.0731, 0.9889], ["Tm", 0.7418, 0.8945, 0.6907], ["O", 0.3066, 0.1758, 0.198], ["O", 0.0002, 0.8527, 0.605], ["O", 0.4176, 0.7033, 0.7587], ["O", 0.5266, 0.3348, 0.2161], ["O", 0.3553, 0.1107, 0.7921], ["O", 0.4328, 0.7445, 0.2971], ["O", 0.1943, 0.9779, 0.6816], ["O", 0.9859, 0.6825, 0.9573], ["O", 0.8704, 0.5446, 0.1116], ["O", 0.9812, 0.1268, 0.8903], ["O", 0.6038, 0.3465, 0.4581], ["Ti", 0.8053, 0.5988, 0.7395], ["Ti", 0.9519, 0.9482, 0.491], ["Ti", 0.7084, 0.1911, 0.801], ["Tm", 0.1446, 0.0988, 0.823], ["O", 0.7511, 0.1852, 0.4607], ["O", 0.4639, 0.2454, 0.5924], ["O", 0.0372, 0.9035, 0.8344], ["O", 0.4221, 0.9481, 0.6457], ["O", 0.6018, 0.8055, 0.5998], ["O", 0.1911, 0.349, 0.2513], ["O", 0.1979, 0.1589, 0.4385], ["Ti", 0.4848, 0.6867, 0.1602], ["Ti", 0.6761, 0.8729, 0.9708], ["O", 0.6571, 0.6236, 0.718], ["O", 0.3235, 0.5038, 0.5016], ["Ti", 0.0695, 0.2443, 0.5484], ["Tm", 0.3164, 0.1036, 0.5936], ["Ti", 0.3684, 0.6116, 0.3794], ["Tm", 0.1502, 0.2487, 0.0826], ["O", 0.7679, 0.4397, 0.3297], ["O", 0.6628, 0.0061, 0.0692], ["O", 0.3734, 0.3452, 0.8012], ["O", 0.5635, 0.1096, 0.7954]]}, "run_times": ["r²SCAN and HSE06 on the channel's crystal in our DFT code (8 atoms): 8 s on 16 vCPUs (Intel Xeon).", "melt and quench of the insulator on the channel with PET-MAD, 10 runs (267 atoms): 1,187 to 3,326 s each on 16 vCPUs (AMD EPYC, Intel Xeon).", "r²SCAN relaxation of the stack in our DFT code, 10 runs (363 atoms): 190 to 526 s each on 16 vCPUs (AMD EPYC, Intel Xeon).", "melt, quench and vibrations of the glass with PET-MAD, on its energy's gradient, 6 runs (116 atoms): 3,119 to 3,314 s each on 4 vCPUs (AMD EPYC).", "r²SCAN relaxation of the glass in our DFT code, 6 runs (116 atoms): 246 to 430 s each on 16 vCPUs (AMD EPYC).", "levels of the glass in our DFT code, once with HSE06 and twice with dielectric-dependent PBE0, 6 runs (116 atoms): 364 to 676 s each on 16 vCPUs (AMD EPYC, Intel Xeon)."]}